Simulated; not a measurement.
{"formula": "Sb3Te2Se2", "space_group": "C2/m", "property": "relaxed structure and formation energy", "method": {"name": "r²SCAN+rVV10", "program": "dft", "known_error": "On compounds with a large volume per atom in our tests, it missed measured formation enthalpies by 0.06 eV per atom and volumes by 1.7% on average. Its competing phases and elements may have used one too. Put on one zero, their energies agreed within 0.13 meV per atom in nine of ten, but about one magnetic run in fifty ended in another state."}, "notes": ["A learned potential took the relaxation's first steps, and DFT finished it. No distortion of lower symmetry was looked for, except any that an order of spins or orbitals brings, so the crystal may be unstable against one.", "The values with spin–orbit coupling rest on a further run, with no atom moved. All the others leave it out.", "The hull is built from a list of measured and predicted phases of these elements, in the same method. Most of those were relaxed by a learned potential and then loosely by DFT, which in a few left the potential's cell as it was.", "The states at the Fermi level are averaged over about 0.1 eV.", "A label such as Sb1 counts that element's sites, in the structure's order.", "The formation energy is relative to rhombohedral Sb, trigonal Te and trigonal Se.", "Our list of phases has no other structure of this formula, so none was compared."], "values": {"formation_energy_eV_per_atom": -0.127, "energy_above_hull_meV_per_atom": 80, "cohesive_energy_eV_per_atom": 2.81, "band_gap_eV": 0.0, "states_at_fermi_level_per_eV_per_atom": 0.39, "unenhanced_sommerfeld_coefficient_mJ_per_K2_per_mol_of_atoms": 0.91, "density_g_per_cm3": 6.05, "volume_Å3_per_atom": 30.54, "magnetic_order": "none", "formation_energy_with_spin_orbit_eV_per_atom": -0.122, "band_gap_with_spin_orbit_eV": 0.0, "states_at_fermi_level_with_spin_orbit_per_eV_per_atom": 0.37, "dimensions_of_bonding": 3, "is_polar": false, "nearest_neighbours_Å": {"Sb–Se": 2.84, "Sb–Te": 2.96}, "neighbours": {"Sb1": "4 Se at 2.89 Å and 2 Te at 3.12 Å [SbSe₄Te₂ octahedron, angles 86 to 94°]", "Sb2": "3 Se (1 at 2.84 and 2 at 3.07 Å) and 3 Te (2 at 2.96 and 1 at 3.19 Å) [SbSe₃Te₃ octahedron, angles 86 to 93°]", "Te": "4 Sb (2 at 2.96, 1 at 3.12 and 1 at 3.19 Å)", "Se": "5 Sb (1 at 2.84, 2 at 2.89 and 2 at 3.07 Å)"}, "lowest_mixture_of_other_formulas": [{"formula": "Sb2Te2Se", "space_group": "R-3m", "share_of_atoms": 0.714, "formation_energy_eV_per_atom": -0.194, "structure_is_from": "the Materials Project"}, {"formula": "Sb2Se3", "space_group": "Pnma", "share_of_atoms": 0.238, "formation_energy_eV_per_atom": -0.289, "structure_is_from": "the Materials Project"}, {"formula": "Sb", "share_of_atoms": 0.048}], "energy_above_that_mixture_meV_per_atom": 80}, "structure": {"cell": {"a": 13.99, "b": 4.235, "c": 7.245, "beta": 95.04}, "sites": [["Sb", "2a", 0, 0, 0], ["Sb", "4i", 0.26, 0, 0.7555], ["Te", "4i", 0.1181, 0, 0.3861], ["Se", "4i", 0.3739, 0, 0.1003]], "relaxed_in": "r²SCAN+rVV10", "before_relaxation": {"source": "a calculated one from the Alexandria database", "space_group": "C2/m", "cell": {"a": 14.091, "b": 4.282, "c": 7.462, "beta": 95.77}, "sites": [["Sb", "2a", 0, 0, 0], ["Sb", "4i", 0.2585, 0, 0.756], ["Te", "4i", 0.119, 0, 0.38], ["Se", "4i", 0.3717, 0, 0.0929]]}}, "notes_on_the_results": {"notes": ["No lower state came from starting with parallel or opposed spins."]}, "run_times": {"relaxation_and_ground_state": ["The learned potential PET-MAD, first guess at the structure, which DFT may not use (7 atoms): 12 s on 4 vCPUs (AMD EPYC).", "r²SCAN+rVV10 single point, 5 runs (7 atoms): from 10 s (162 k-points, light settings) to 13 s (48 k-points, spin-polarised) on 4 vCPUs (AMD EPYC), summing to 58 s.", "r²SCAN+rVV10 single point, 6 runs (spin-polarised, light settings): from 7 s (7 atoms, 162 k-points) to 12 s (14 atoms, 80 k-points) on 16 vCPUs (AMD EPYC), summing to 57 s.", "r²SCAN+rVV10 relaxation, 2 runs (7 atoms): 18 s (200 k-points, 10 steps) and 31 s (432 k-points, 9 steps) on 16 vCPUs (AMD EPYC).", "r²SCAN+rVV10 single point with band energies (7 atoms, 225 k-points, bands at 282 k-points): 17 s on 16 vCPUs (AMD EPYC).", "r²SCAN+rVV10 single point with density of states (7 atoms, 96 k-points, 768-point k-mesh for the density of states): 12 s on 16 vCPUs (AMD EPYC).", "r²SCAN+rVV10+SOC single point with density of states (7 atoms, 96 k-points, 768-point k-mesh for the density of states): 21 s on 16 vCPUs (AMD EPYC).", "Together these used 46 vCPU-minutes."]}}